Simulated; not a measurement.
{"formula": "SnS", "space_group": "Cmcm", "property": "Bader charges", "method": {"name": "r²SCAN+rVV10, with Bader's analysis of the density", "program": "our DFT code", "known_error": "In our tests on over 100 crystals, our DFT code's and VASP's mean charges of an element differed by 0.01 e in the median, and by about 0.3 e at most, in perchlorates, where our DFT code's match a calculation with all the electrons."}, "notes": ["A Bader charge is not an oxidation state: in a salt it's usually smaller, and in an alloy it also counts how the atoms share the space.", "Our own script averages the atoms' charges, and gives any maximum of the density on a bond between two like atoms of a non-metal or metalloid to those atoms.", "The values leave out spin–orbit coupling."], "caution": "The crystal's structure or ground state is in some doubt; see the notes after the results.", "values": {"mean_charges_e": {"Sn": 1.01, "S": -1.01}, "mean_basin_volumes_Å3": {"Sn": 30.5, "S": 29.4}}, "structure": {"cell": {"a": 3.718, "b": 11.406, "c": 5.657}, "sites": [["Sn", "4c", 0, 0.1469, 0.25], ["S", "4c", 0, 0.8035, 0.25]], "relaxed_in": "r²SCAN+rVV10", "starting_structure": "a calculated one from the Materials Project"}, "ground_state": {"method": "r²SCAN+rVV10", "program": "our DFT code", "energy_above_hull_meV_per_atom": 111, "magnetic_order": "none"}, "notes_on_the_results": {"notes": ["The remaining notes are on the crystal's structure and ground state.", "The crystal lies 111 meV per atom above another structure of this formula, a measured one (COD 8104281) in space group Pnma.", "At its size, the gap in r²SCAN+rVV10 is typically 20 to 40% too narrow, by our tests, and can be under half the real one."]}, "run_times": {"this_property": ["Our DFT code, r²SCAN+rVV10 single point with Bader charges (4 atoms, 320 k-points): 5 s on 4 vCPUs (AMD EPYC)."]}}